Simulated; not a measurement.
{"formula": "Ba2ScInS5", "space_group": "Cmc2_1", "property": "Raman spectrum", "method": {"name": "harmonic modes at Γ, from force constants by displacements in r²SCAN+rVV10, and Born charges and Raman tensors by perturbation theory in r²SCAN, with Placzek's formula for a powder's areas at 532 nm and 300 K, off resonance", "program": "The DFT code, with our own scripts for the modes, their symmetries and their areas", "known_error": "In our tests on 40 insulators, half of 110 measured Raman lines were met within 1.4%, and nine in ten within 7%; the line of largest area was the one that is measured strongest in 8 of 10 crystals (whose spectra we took from memory), and no efficiency was set against a measured one."}, "notes": ["Strongest means of largest area. Widths aren't calculated, and a narrow line may stand taller.", "Only a few kinds of bond are examined in naming a mode's motion, so it may also stretch others.", "Polar modes are given at their transverse frequencies, with only the Raman area that is scattered within about 15 cm⁻¹ of those. Their longitudinal and oblique waves scatter at other frequencies, and are left out of the lines, the total and the shares.", "Stability away from Γ wasn't calculated.", "The remaining notes are on the crystal's structure and ground state.", "The gap in r²SCAN+rVV10 is typically 20 to 30% too narrow, by our tests."], "caution": "Some of these results are doubtful; see the notes after them.", "values": {"lines_allowed_by_symmetry": 51, "strongest_line_cm-1": 345, "strongest_line_percent_of_area": 10, "strongest_line_efficiency_1e-9_per_cm_per_sr": 290, "total_efficiency_1e-9_per_cm_per_sr": 2800, "lines": [{"frequency_cm-1": 54, "symmetry": "A1", "area_percent_of_strongest": 72, "kinetic_energy_and_motion": "Ba 61%, In 26%"}, {"frequency_cm-1": 56, "symmetry": "A1", "area_percent_of_strongest": 29, "kinetic_energy_and_motion": "In 37%, S 28%, Ba 26%"}, {"frequency_cm-1": 58, "symmetry": "A2", "area_percent_of_strongest": "<1", "kinetic_energy_and_motion": "In 44%, Ba 25%, S 22%"}, {"frequency_cm-1": 61, "symmetry": "B2", "area_percent_of_strongest": "<1", "kinetic_energy_and_motion": "Ba 82%"}, {"frequency_cm-1": 62, "symmetry": "A2", "area_percent_of_strongest": 3, "kinetic_energy_and_motion": "Ba 62%, In 25%"}, {"frequency_cm-1": 68, "symmetry": "B1", "area_percent_of_strongest": 57, "kinetic_energy_and_motion": "In 52%, Ba 33%"}, {"frequency_cm-1": 72, "symmetry": "A1", "area_percent_of_strongest": 30, "kinetic_energy_and_motion": "Ba 58%, In 29%"}, {"frequency_cm-1": 74, "symmetry": "A2", "area_percent_of_strongest": 1, "kinetic_energy_and_motion": "Ba 92%"}, {"frequency_cm-1": 77, "symmetry": "B2", "area_percent_of_strongest": 14, "kinetic_energy_and_motion": "In 60%, S 27%"}, {"frequency_cm-1": 83, "symmetry": "B1", "area_percent_of_strongest": "<1", "kinetic_energy_and_motion": "Ba 97%"}, {"frequency_cm-1": 86, "symmetry": "B2", "area_percent_of_strongest": 3, "kinetic_energy_and_motion": "In 55%, Ba 33%"}, {"frequency_cm-1": 89, "symmetry": "A1", "area_percent_of_strongest": 3, "kinetic_energy_and_motion": "Ba 57%, S 21%, In 15%"}, {"frequency_cm-1": 92, "symmetry": "B2", "area_percent_of_strongest": "<1", "kinetic_energy_and_motion": "Ba 69%, S 17%"}, {"frequency_cm-1": 102, "symmetry": "B2", "area_percent_of_strongest": "<1", "kinetic_energy_and_motion": "Ba 83%"}, {"frequency_cm-1": 105, "symmetry": "B1", "area_percent_of_strongest": 2, "kinetic_energy_and_motion": "Sc 46%, S 35%"}, {"frequency_cm-1": 105, "symmetry": "A2", "area_percent_of_strongest": 8, "kinetic_energy_and_motion": "Sc 52%, S 30%"}, {"frequency_cm-1": 108, "symmetry": "A1", "area_percent_of_strongest": 3, "kinetic_energy_and_motion": "Ba 60%, S 20%"}, {"frequency_cm-1": 121, "symmetry": "B2", "area_percent_of_strongest": 26, "kinetic_energy_and_motion": "S 63%, Sc 20%"}, {"frequency_cm-1": 130, "symmetry": "A1", "area_percent_of_strongest": 52, "kinetic_energy_and_motion": "S 48%, Ba 32%"}, {"frequency_cm-1": 130, "symmetry": "A1", "area_percent_of_strongest": 28, "kinetic_energy_and_motion": "S 60%, Ba 26%"}, {"frequency_cm-1": 146, "symmetry": "A2", "area_percent_of_strongest": 73, "kinetic_energy_and_motion": "S 82%, Sc 17%; stretches Sc–S"}, {"frequency_cm-1": 147, "symmetry": "B1", "area_percent_of_strongest": 3, "kinetic_energy_and_motion": "S 72%, Sc 27%; stretches Sc–S"}, {"frequency_cm-1": 152, "symmetry": "B2", "area_percent_of_strongest": 5, "kinetic_energy_and_motion": "S 43%, Ba 38%"}, {"frequency_cm-1": 161, "symmetry": "B2", "area_percent_of_strongest": 24, "kinetic_energy_and_motion": "S 63%, Sc 29%; stretches Sc–S"}, {"frequency_cm-1": 168, "symmetry": "A1", "area_percent_of_strongest": 11, "kinetic_energy_and_motion": "S 64%, Sc 22%; stretches Sc–S"}, {"frequency_cm-1": 175, "symmetry": "B1", "area_percent_of_strongest": 22, "kinetic_energy_and_motion": "S 94%"}, {"frequency_cm-1": 178, "symmetry": "A2", "area_percent_of_strongest": 8, "kinetic_energy_and_motion": "S 91%"}, {"frequency_cm-1": 185, "symmetry": "A2", "area_percent_of_strongest": 8, "kinetic_energy_and_motion": "S 89%"}, {"frequency_cm-1": 186, "symmetry": "B1", "area_percent_of_strongest": 6, "kinetic_energy_and_motion": "S 86%"}, {"frequency_cm-1": 192, "symmetry": "A1", "area_percent_of_strongest": 8, "kinetic_energy_and_motion": "S 91%"}, {"frequency_cm-1": 198, "symmetry": "B2", "area_percent_of_strongest": 3, "kinetic_energy_and_motion": "S 95%"}, {"frequency_cm-1": 209, "symmetry": "A1", "area_percent_of_strongest": 22, "kinetic_energy_and_motion": "S 84%"}, {"frequency_cm-1": 213, "symmetry": "B2", "area_percent_of_strongest": 6, "kinetic_energy_and_motion": "S 84%"}, {"frequency_cm-1": 214, "symmetry": "B1", "area_percent_of_strongest": 4, "kinetic_energy_and_motion": "S 85%; stretches Sc–S"}, {"frequency_cm-1": 214, "symmetry": "A2", "area_percent_of_strongest": 8, "kinetic_energy_and_motion": "S 82%, Sc 16%; stretches Sc–S"}, {"frequency_cm-1": 227, "symmetry": "B2", "area_percent_of_strongest": 2, "kinetic_energy_and_motion": "S 86%"}, {"frequency_cm-1": 242, "symmetry": "A1", "area_percent_of_strongest": 3, "kinetic_energy_and_motion": "S 68%, Sc 31%"}, {"frequency_cm-1": 254, "symmetry": "A1", "area_percent_of_strongest": 26, "kinetic_energy_and_motion": "S 82%, Sc 16%"}, {"frequency_cm-1": 259, "symmetry": "B2", "area_percent_of_strongest": 10, "kinetic_energy_and_motion": "S 84%; stretches In–S"}, {"frequency_cm-1": 271, "symmetry": "A1", "area_percent_of_strongest": 35, "kinetic_energy_and_motion": "S 81%, Sc 17%; stretches Sc–S"}, {"frequency_cm-1": 276, "symmetry": "B2", "area_percent_of_strongest": 10, "kinetic_energy_and_motion": "S 92%"}, {"frequency_cm-1": 290, "symmetry": "A1", "area_percent_of_strongest": 43, "kinetic_energy_and_motion": "S 70%, Sc 20%; stretches In–S"}, {"frequency_cm-1": 294, "symmetry": "A1", "area_percent_of_strongest": 87, "kinetic_energy_and_motion": "S 89%; stretches In–S"}, {"frequency_cm-1": 294, "symmetry": "B2", "area_percent_of_strongest": 28, "kinetic_energy_and_motion": "S 95%; stretches In–S"}, {"frequency_cm-1": 316, "symmetry": "B1", "area_percent_of_strongest": 25, "kinetic_energy_and_motion": "S 84%, In 16%; stretches In–S"}, {"frequency_cm-1": 317, "symmetry": "B2", "area_percent_of_strongest": 17, "kinetic_energy_and_motion": "S 62%, Sc 37%; stretches Sc–S"}, {"frequency_cm-1": 317, "symmetry": "A1", "area_percent_of_strongest": 28, "kinetic_energy_and_motion": "S 66%, Sc 33%; stretches Sc–S"}, {"frequency_cm-1": 317, "symmetry": "A2", "area_percent_of_strongest": "<1", "kinetic_energy_and_motion": "S 85%, In 15%; stretches In–S"}, {"frequency_cm-1": 320, "symmetry": "B2", "area_percent_of_strongest": 7, "kinetic_energy_and_motion": "S 61%, Sc 36%; stretches Sc–S"}, {"frequency_cm-1": 345, "symmetry": "A1", "area_percent_of_strongest": 100, "kinetic_energy_and_motion": "S 79%, In 19%; stretches In–S"}, {"frequency_cm-1": 363, "symmetry": "B2", "area_percent_of_strongest": 18, "kinetic_energy_and_motion": "S 74%, In 22%; stretches In–S"}], "optical_modes_by_where_symmetry_allows_them": {"Raman": "9A2", "Raman and infrared": "17A1 + 8B1 + 17B2"}, "mean_electronic_permittivity": 5.54}, "structure": {"cell": {"a": 4.031, "b": 17.85, "c": 12.78}, "sites": [["Ba", "4a", 0, 0.1171, 0], ["Ba", "4a", 0, 0.1361, 0.3744], ["Sc", "4a", 0, 0.2141, 0.6648], ["In", "4a", 0, 0.4469, 0.2399], ["S", "4a", 0, 0.0554, 0.6285], ["S", "4a", 0, 0.2893, 0.0367], ["S", "4a", 0, 0.3112, 0.3048], ["S", "4a", 0, 0.3511, 0.6832], ["S", "4a", 0, 0.4955, 0.9094]], "relaxed_in": "r²SCAN+rVV10", "starting_structure": "a calculated one from the Alexandria database"}, "ground_state": {"method": "r²SCAN+rVV10", "program": "dft", "energy_above_hull_meV_per_atom": 14, "magnetic_order": "none"}, "notes_on_the_results": {"notes": ["The line at 294 cm⁻¹ is 87% as strong as the strongest, so a small error could make them change places.", "In the vibration at 345 cm⁻¹, with the largest move of an atom taken as 0.1 Å, the first-order changes of length include −0.01 to +0.13 Å for In–S (2.40 to 2.56 Å long, and changing most at 2.40), −0.01 to +0.03 Å for Sc–S (2.46 to 2.87 Å long, and changing most at 2.46) and −0.03 to +0.01 Å for Ba–S (3.11 to 3.55 Å long, and changing most at 3.13).", "For the three strongest lines, the sites with at least 15% of the kinetic energy are: S5 (74%) and In (19%) in the A1 line at 345 cm⁻¹; S3 (48%) and S1 (37%) in the A1 line at 294 cm⁻¹; S3 (77%) and Sc (17%) in the A2 line at 146 cm⁻¹. An element's sites are numbered in the structure's order.", "With a least direct gap of only 2.32 eV in r²SCAN+rVV10, the Raman strengths are rough, and in our test a gap of 1.2 eV gave ZnO the wrong strongest line. They grow fast as a gap narrows, so any error in the gap shows in them, and a laser of 2.33 eV that is near the real gap, or above it, gives other strengths, by resonance."]}, "run_times": {"this_property": ["r²SCAN+rVV10 finite-difference Γ-point phonons with their ground state (18 atoms, 40 k-points): 4.0 min on 16 vCPUs (Intel Xeon).", "r²SCAN DFPT permittivity and Born charges with their ground state (18 atoms, 40 k-points, further k-points of its own for the field's response): 39 s on 16 vCPUs (AMD EPYC).", "r²SCAN DFPT Raman tensors and χ⁽²⁾ with their ground state (18 atoms, 24 k-points, 162-point k-mesh for the density and further k-points of its own for the field's response): 3.4 min on 16 vCPUs (AMD EPYC).", "Together these used 2.2 vCPU-hours."]}}